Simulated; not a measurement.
{"formula": "CuNiFe4O8", "space_group": "C2/m", "property": "infrared spectrum", "method": {"name": "r²SCAN+U (U = 2.4 eV on Ni and 2.5 eV on Fe), from the harmonic vibrations at Γ and the Born charges, with those charges from Berry phases, and with the electronic permittivity in HSE06", "program": "dft", "known_error": "In our tests of r²SCAN on 200 measured infrared and Raman lines of 41 crystals, half of the frequencies were within 1.6% and nine in ten within 7%, soft ones worst, but no intensity was compared with a measurement; none of those tests was on a magnet."}, "notes": ["In our tests HSE06's electronic permittivity was 5% below the measured one in MnO, and 7 to 25% below PBEsol+U's in four oxides.", "By symmetry, the optical modes are 9Ag + 6Bg, seen in Raman spectra alone; and 10Au + 14Bu, seen in infrared spectra alone.", "Only a few kinds of bond are examined in naming a mode's motion, so it may also stretch others.", "The lines are at their harmonic, transverse frequencies. Stability away from Γ wasn't calculated. Intensities are areas, averaged over directions and for a mole of the formula as it's written. A relative one has the largest as 100, and is null where symmetry forbids the line. Brackets give the direction of the field that is absorbed. Only the main shares of the kinetic energy are given.", "The remaining notes are on the crystal's structure and ground state.", "r²SCAN binds monovalent Cu in oxides too weakly against divalent Cu and the metal, by about 0.1 eV for each Cu atom in our test against measurement. So it makes Cu₂O unstable against CuO and Cu, though the real one is stable.", "r²SCAN+U can choose the wrong magnetic order, or give one to a crystal that really has none."], "caution": "Some of these results are doubtful; see the notes after them.", "structure": {"cell": {"a": 10.383, "b": 5.872, "c": 5.84, "beta": 124.52}, "sites": [["Cu", "2a", 0, 0, 0], ["Ni", "2c", 0, 0, 0.5], ["Fe", "4e", 0.25, 0.25, 0], ["Fe", "4i", 0.3843, 0, 0.6388], ["O", "4i", 0.2452, 0, 0.7548], ["O", "4i", 0.2695, 0, 0.2504], ["O", "8j", 0.0119, 0.2356, 0.7718]], "relaxed_in": "r²SCAN+U (U = 2.4 eV on Ni and 2.5 eV on Fe)", "starting_structure": "a calculated one from the Materials Project"}, "values": {"infrared_active_lines": 24, "strongest_line_cm-1": 560, "its_intensity_km_per_mol": 1824, "total_intensity_km_per_mol": 11612, "highest_polar_longitudinal_frequency_cm-1": 721, "lines": [{"frequency_cm-1": 131, "symmetry": "Bu (⊥ b)", "relative_intensity": 0, "raman_active": false, "kinetic_energy": "Cu 57%, Ni 20%, Fe 17%"}, {"frequency_cm-1": 144, "symmetry": "Au (∥ b)", "relative_intensity": 1, "raman_active": false, "kinetic_energy": "Fe 68%, Ni 17%"}, {"frequency_cm-1": 154, "symmetry": "Au (∥ b)", "relative_intensity": 0, "raman_active": false, "kinetic_energy": "Fe 70%, Cu 16%"}, {"frequency_cm-1": 164, "symmetry": "Au (∥ b)", "relative_intensity": 1, "raman_active": false, "kinetic_energy": "Fe 85%"}, {"frequency_cm-1": 168, "symmetry": "Bu (⊥ b)", "relative_intensity": 2, "raman_active": false, "kinetic_energy": "Cu 38%, Fe 30%, Ni 17%"}, {"frequency_cm-1": 195, "symmetry": "Ag", "relative_intensity": null, "raman_active": true, "kinetic_energy": "Fe 65%, O 35%"}, {"frequency_cm-1": 200, "symmetry": "Bu (⊥ b)", "relative_intensity": 0, "raman_active": false, "kinetic_energy": "Fe 47%, Ni 35%"}, {"frequency_cm-1": 203, "symmetry": "Bg", "relative_intensity": null, "raman_active": true, "kinetic_energy": "Fe 77%, O 23%"}, {"frequency_cm-1": 208, "symmetry": "Bu (⊥ b)", "relative_intensity": 0, "raman_active": false, "kinetic_energy": "Fe 40%, Ni 32%, Cu 19%"}, {"frequency_cm-1": 216, "symmetry": "Au (∥ b)", "relative_intensity": 0, "raman_active": false, "kinetic_energy": "Ni 38%, Cu 30%, Fe 28%"}, {"frequency_cm-1": 221, "symmetry": "Ag", "relative_intensity": null, "raman_active": true, "kinetic_energy": "Fe 76%, O 24%"}, {"frequency_cm-1": 274, "symmetry": "Bu (⊥ b)", "relative_intensity": 46, "raman_active": false, "kinetic_energy": "O 70%, Fe 19%", "motion": "stretches Cu–O"}, {"frequency_cm-1": 278, "symmetry": "Ag", "relative_intensity": null, "raman_active": true, "kinetic_energy": "O 85%"}, {"frequency_cm-1": 313, "symmetry": "Bg", "relative_intensity": null, "raman_active": true, "kinetic_energy": "O 100%", "motion": "stretches Cu–O"}, {"frequency_cm-1": 320, "symmetry": "Bg", "relative_intensity": null, "raman_active": true, "kinetic_energy": "O 99%"}, {"frequency_cm-1": 324, "symmetry": "Au (∥ b)", "relative_intensity": 57, "raman_active": false, "kinetic_energy": "O 35%, Fe 32%, Cu 16%"}, {"frequency_cm-1": 330, "symmetry": "Bu (⊥ b)", "relative_intensity": 25, "raman_active": false, "kinetic_energy": "Fe 48%, Ni 19%, O 18%"}, {"frequency_cm-1": 331, "symmetry": "Ag", "relative_intensity": null, "raman_active": true, "kinetic_energy": "O 98%"}, {"frequency_cm-1": 333, "symmetry": "Bg", "relative_intensity": null, "raman_active": true, "kinetic_energy": "O 100%", "motion": "stretches Fe–O"}, {"frequency_cm-1": 344, "symmetry": "Bu (⊥ b)", "relative_intensity": 18, "raman_active": false, "kinetic_energy": "Ni 41%, Fe 32%, O 21%"}, {"frequency_cm-1": 349, "symmetry": "Au (∥ b)", "relative_intensity": 84, "raman_active": false, "kinetic_energy": "Fe 50%, O 42%", "motion": "stretches Fe–O"}, {"frequency_cm-1": 373, "symmetry": "Bu (⊥ b)", "relative_intensity": 43, "raman_active": false, "kinetic_energy": "Fe 53%, O 43%"}, {"frequency_cm-1": 385, "symmetry": "Au (∥ b)", "relative_intensity": 0, "raman_active": false, "kinetic_energy": "O 90%"}, {"frequency_cm-1": 386, "symmetry": "Bu (⊥ b)", "relative_intensity": 13, "raman_active": false, "kinetic_energy": "Fe 85%"}, {"frequency_cm-1": 407, "symmetry": "Au (∥ b)", "relative_intensity": 1, "raman_active": false, "kinetic_energy": "O 91%", "motion": "stretches Fe–O"}, {"frequency_cm-1": 417, "symmetry": "Bu (⊥ b)", "relative_intensity": 39, "raman_active": false, "kinetic_energy": "O 76%"}, {"frequency_cm-1": 456, "symmetry": "Ag", "relative_intensity": null, "raman_active": true, "kinetic_energy": "O 86%", "motion": "stretches Fe–O"}, {"frequency_cm-1": 470, "symmetry": "Bu (⊥ b)", "relative_intensity": 26, "raman_active": false, "kinetic_energy": "O 96%"}, {"frequency_cm-1": 481, "symmetry": "Bg", "relative_intensity": null, "raman_active": true, "kinetic_energy": "O 84%, Fe 16%", "motion": "stretches Fe–O"}, {"frequency_cm-1": 481, "symmetry": "Ag", "relative_intensity": null, "raman_active": true, "kinetic_energy": "O 91%"}, {"frequency_cm-1": 488, "symmetry": "Au (∥ b)", "relative_intensity": 3, "raman_active": false, "kinetic_energy": "O 96%"}, {"frequency_cm-1": 537, "symmetry": "Bu (⊥ b)", "relative_intensity": 91, "raman_active": false, "kinetic_energy": "O 86%", "motion": "stretches Fe–O"}, {"frequency_cm-1": 552, "symmetry": "Au (∥ b)", "relative_intensity": 81, "raman_active": false, "kinetic_energy": "O 86%", "motion": "stretches Fe–O"}, {"frequency_cm-1": 556, "symmetry": "Ag", "relative_intensity": null, "raman_active": true, "kinetic_energy": "O 90%", "motion": "stretches Fe–O"}, {"frequency_cm-1": 560, "symmetry": "Bu (⊥ b)", "relative_intensity": 100, "raman_active": false, "kinetic_energy": "O 86%", "motion": "stretches Fe–O"}, {"frequency_cm-1": 570, "symmetry": "Bg", "relative_intensity": null, "raman_active": true, "kinetic_energy": "O 95%", "motion": "stretches Fe–O"}, {"frequency_cm-1": 596, "symmetry": "Ag", "relative_intensity": null, "raman_active": true, "kinetic_energy": "O 91%", "motion": "stretches Fe–O"}, {"frequency_cm-1": 676, "symmetry": "Bu (⊥ b)", "relative_intensity": 4, "raman_active": false, "kinetic_energy": "O 97%", "motion": "stretches Fe–O"}, {"frequency_cm-1": 694, "symmetry": "Ag", "relative_intensity": null, "raman_active": true, "kinetic_energy": "O 100%", "motion": "stretches Fe–O"}]}, "ground_state": {"method": "r²SCAN+U", "program": "dft", "energy_above_hull_meV_per_atom": 20, "magnetic_order": "ferrimagnetic"}, "notes_on_the_results": {"notes": ["The second strongest line, at 537 cm⁻¹, is 91% as strong as the strongest, so a small error could make them change places.", "The Born charges, as means over directions and each element's atoms, are 1.96 for Cu, 1.96 for Ni, 3.61 for Fe and −2.30 for O. A line's dipole needn't follow from the mean Born charges, since their principal values run from 1.42 to 2.27 for Cu and from −3.62 to −1.54 for O.", "The remaining notes are on the crystal's structure and ground state.", "The crystal has moments on Cu, which has no U, and in our tests on such compounds the gap in r²SCAN+U was typically a third of HSE06's."]}, "run_times": {"this_property": ["r²SCAN+U finite-difference Γ-point phonons with their ground state (14 atoms, 144 k-points, spin-polarised): 5.5 min on 16 vCPUs (AMD EPYC).", "r²SCAN+U single point with Berry-phase polarisation, 26 runs (14 atoms, 7×7×7 k-mesh, spin-polarised): 21 to 62 s each on 16 vCPUs (AMD EPYC), summing to 19 min.", "HSE06 single point (14 atoms, 60 k-points, spin-polarised): 32 s on 16 vCPUs (AMD EPYC).", "HSE06 DFPT permittivity and Born charges with their ground state (14 atoms, 60 k-points, further k-points of its own for the field's response, spin-polarised): 4.8 min on 32 vCPUs (AMD EPYC).", "Together these used 9.3 vCPU-hours."]}}